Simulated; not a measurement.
{"material": "amorphous Si₁O₁.₄₅N₀.₃₆ on GaN", "family": "amorphous insulators on GaN and silicon carbide", "design": {"channel": "GaN", "host": "Si", "guest": null, "share": 0.3, "nitrogen": 0.2}, "what": "one periodic stack of amorphous Si₁O₁.₄₅N₀.₃₆ and GaN(0001), with two interfaces", "formula": "Ga120H18N138O72Si45", "method": "Quenched from the melt with the learned potential PET-MAD, and partly relaxed in r²SCAN with the channel's inner planes held. The barriers use this stack's line-up, HSE06 edges for the channel, and dielectric-dependent PBE0 edges for the vibrating glass. The channel is two mirrored halves, whose backs are capped with hydrogen and face each other across a gap.", "check_against_measurements": {"summary": "Barriers for holes were compared with 18 photoemission values from three groups, mostly of simple oxides on GaN. A change of insulator within one group's values was 0.63 eV off, against 1.03 eV for predicting no change, but among the metal oxides alone it was hardly better than predicting no change. Barriers for electrons failed the same check (1.6 eV off, no better than no change), and oxynitrides, the interface's own dipole and the other properties are unchecked.", "properties": {"barrier for holes": {"bar": "missed, with an error in a change of 0.63 eV, where 0.5 was allowed and predicting no change gives 1.03", "least_change_taken_as_resolved": "0.65 eV"}}, "failed": {"barrier for electrons": "an error in a change of 1.63 eV, against a bar of 0.50 and 1.60 for predicting no change"}}, "known_limit": "Against 12 measured cases on GaN and SiC, ten of this method's conduction edges were within about 0.8 eV, as often high as low. MgO's was about 3 eV too low, and that of an oxide of Al and Ti 1.5 eV too high. So a change in the barrier for electrons between insulators was no better than predicting none.", "caveats": ["By our own rule, a cell is partly crystallised if its cations' strongest Bragg peak is over half a perfect crystal's. Glassy ones have 0.15 to 0.4 of it, and some lie between.", "The hybrid's gaps of these glasses can miss those of real films by about 2 eV either way. Silica's is 9.9 eV against a measured 8.9 (Afanas'ev and Stesmans, 2000), and MgO's barriers on GaN are 2.3 eV for holes and 0.1 for electrons, against a measured 1.2 and 2.8 (Supardan and colleagues, 2019)."], "against_photoemission": "This very pair wasn't compared. In the check's SiO₂ on GaN, the barrier for holes is within 0.1 eV of the median of 2 series of measurements (whose values span 1.2 eV). Nitrogen moves the valence edge, and this design may miss by another amount.", "quench_ps": 13.8, "partly_crystallised": false, "strongest_bragg_peak_of_the_cations": 0.175, "barriers_ev": {"electrons": null, "holes": null}, "r2scan_gap_at_one_k_point_ev": 0.238, "largest_force_left_ev_angstrom": 0.08, "structure_from_learned_potential": {"lattice_angstrom": [[9.567, 5.524, 0.0], [-9.567, 5.524, 0.0], [0.0, 0.0, 47.222]], "sites_fractional": [["Ga", 0.0088, 0.5041, 0.5973], ["Ga", 0.1717, 0.8328, 0.5892], ["Ga", 0.9917, 0.0013, 0.5951], ["Ga", 0.1749, 0.3193, 0.594], ["Ga", 0.3531, 0.6676, 0.594], ["Ga", 0.3227, 0.1613, 0.5973], ["Ga", 0.5035, 0.4946, 0.5964], ["Ga", 0.6601, 0.8264, 0.5951], ["Ga", 0.4999, 0.9922, 0.5918], ["Ga", 0.6662, 0.3276, 0.5916], ["Ga", 0.8297, 0.66, 0.593], ["Ga", 0.831, 0.1621, 0.5958], ["N", 0.1784, 0.6668, 0.582], ["N", 0.3347, 0.0016, 0.5799], ["N", 0.1612, 0.1521, 0.5783], ["N", 0.3346, 0.4912, 0.5812], ["N", 0.5042, 0.8334, 0.5775], ["N", 0.4953, 0.3239, 0.5819], ["N", 0.6678, 0.6617, 0.5805], ["N", 0.8292, 0.9988, 0.5794], ["N", 0.6665, 0.1632, 0.5801], ["N", 0.838, 0.4977, 0.5813], ["N", 0.9988, 0.8298, 0.5837], ["N", 0.0062, 0.3333, 0.5844], ["Ga", 0.1688, 0.6653, 0.5392], ["Ga", 0.335, 0.0025, 0.5386], ["Ga", 0.1662, 0.1647, 0.5384], ["Ga", 0.3336, 0.4984, 0.5396], ["Ga", 0.5012, 0.8334, 0.5378], ["Ga", 0.498, 0.3318, 0.5399], ["Ga", 0.6659, 0.6665, 0.5393], ["Ga", 0.8324, 0.0001, 0.5393], ["Ga", 0.6673, 0.1656, 0.5388], ["Ga", 0.8344, 0.4999, 0.5391], ["Ga", 0.9989, 0.8342, 0.5392], ["Ga", 0.0007, 0.3325, 0.5407], ["N", 0.0, 0.5, 0.5256], ["N", 0.1667, 0.8333, 0.5256], ["N", 0.0, 0.0, 0.5256], ["N", 0.1667, 0.3333, 0.5256], ["N", 0.3333, 0.6667, 0.5256], ["N", 0.3333, 0.1667, 0.5256], ["N", 0.5, 0.5, 0.5256], ["N", 0.6667, 0.8333, 0.5256], ["N", 0.5, 0.0, 0.5256], ["N", 0.6667, 0.3333, 0.5256], ["N", 0.8333, 0.6667, 0.5256], ["N", 0.8333, 0.1667, 0.5256], ["Ga", 0.0, 0.5, 0.4842], ["Ga", 0.1667, 0.8333, 0.4842], ["Ga", 0.0, 0.0, 0.4842], ["Ga", 0.1667, 0.3333, 0.4842], ["Ga", 0.3333, 0.6667, 0.4842], ["Ga", 0.3333, 0.1667, 0.4842], ["Ga", 0.5, 0.5, 0.4842], ["Ga", 0.6667, 0.8333, 0.4842], ["Ga", 0.5, 0.0, 0.4842], ["Ga", 0.6667, 0.3333, 0.4842], ["Ga", 0.8333, 0.6667, 0.4842], ["Ga", 0.8333, 0.1667, 0.4842], ["N", 0.1667, 0.6667, 0.4706], ["N", 0.3333, 1.0, 0.4706], ["N", 0.1667, 0.1667, 0.4706], ["N", 0.3333, 0.5, 0.4706], ["N", 0.5, 0.8333, 0.4706], ["N", 0.5, 0.3333, 0.4706], ["N", 0.6667, 0.6667, 0.4706], ["N", 0.8333, 1.0, 0.4706], ["N", 0.6667, 0.1667, 0.4706], ["N", 0.8333, 0.5, 0.4706], ["N", 0.0, 0.8333, 0.4706], ["N", 1.0, 0.3333, 0.4706], ["Ga", 0.1667, 0.6667, 0.4292], ["Ga", 0.3333, 1.0, 0.4292], ["Ga", 0.1667, 0.1667, 0.4292], ["Ga", 0.3333, 0.5, 0.4292], ["Ga", 0.5, 0.8333, 0.4292], ["Ga", 0.5, 0.3333, 0.4292], ["Ga", 0.6667, 0.6667, 0.4292], ["Ga", 0.8333, 1.0, 0.4292], ["Ga", 0.6667, 0.1667, 0.4292], ["Ga", 0.8333, 0.5, 0.4292], ["Ga", 0.0, 0.8333, 0.4292], ["Ga", 1.0, 0.3333, 0.4292], ["N", 0.0, 0.5, 0.4156], ["N", 0.1667, 0.8333, 0.4156], ["N", 0.0, 0.0, 0.4156], ["N", 0.1667, 0.3333, 0.4156], ["N", 0.3333, 0.6667, 0.4156], ["N", 0.3333, 0.1667, 0.4156], ["N", 0.5, 0.5, 0.4156], ["N", 0.6667, 0.8333, 0.4156], ["N", 0.5, 0.0, 0.4156], ["N", 0.6667, 0.3333, 0.4156], ["N", 0.8333, 0.6667, 0.4156], ["N", 0.8333, 0.1667, 0.4156], ["Ga", 0.0, 0.5, 0.3742], ["Ga", 0.1667, 0.8333, 0.3742], ["Ga", 0.0, 0.0, 0.3742], ["Ga", 0.1667, 0.3333, 0.3742], ["Ga", 0.3333, 0.6667, 0.3742], ["Ga", 0.3333, 0.1667, 0.3742], ["Ga", 0.5, 0.5, 0.3742], ["Ga", 0.6667, 0.8333, 0.3742], ["Ga", 0.5, 0.0, 0.3742], ["Ga", 0.6667, 0.3333, 0.3742], ["Ga", 0.8333, 0.6667, 0.3742], ["Ga", 0.8333, 0.1667, 0.3742], ["N", 0.1667, 0.6667, 0.3606], ["N", 0.3333, 1.0, 0.3606], ["N", 0.1667, 0.1667, 0.3606], ["N", 0.3333, 0.5, 0.3606], ["N", 0.5, 0.8333, 0.3606], ["N", 0.5, 0.3333, 0.3606], ["N", 0.6667, 0.6667, 0.3606], ["N", 0.8333, 1.0, 0.3606], ["N", 0.6667, 0.1667, 0.3606], ["N", 0.8333, 0.5, 0.3606], ["N", 0.0, 0.8333, 0.3606], ["N", 1.0, 0.3333, 0.3606], ["H", 0.3333, 1.0, 0.339], ["H", 0.1667, 0.1667, 0.339], ["H", 0.3333, 0.5, 0.339], ["H", 0.5, 0.8333, 0.339], ["H", 0.6667, 0.6667, 0.339], ["H", 0.6667, 0.1667, 0.339], ["H", 0.8333, 0.5, 0.339], ["H", 0.0, 0.8333, 0.339], ["H", 1.0, 0.3333, 0.339], ["Ga", 0.005, 0.5018, 0.0049], ["Ga", 0.1705, 0.8357, 0.0007], ["Ga", 0.9903, 0.0016, 0.9969], ["Ga", 0.173, 0.3275, 0.0006], ["Ga", 0.3353, 0.667, 0.9949], ["Ga", 0.3333, 0.1702, 0.0016], ["Ga", 0.5043, 0.5055, 0.0015], ["Ga", 0.6673, 0.8426, 0.0012], ["Ga", 0.5001, 0.0076, 0.0044], ["Ga", 0.6649, 0.3337, 0.0014], ["Ga", 0.8327, 0.6695, 0.999], ["Ga", 0.8355, 0.1729, 0.0001], ["N", 0.1715, 0.6667, 0.0135], ["N", 0.3324, 0.003, 0.0151], ["N", 0.1609, 0.157, 0.0146], ["N", 0.3337, 0.5029, 0.0125], ["N", 0.4959, 0.8343, 0.0133], ["N", 0.5026, 0.3392, 0.0153], ["N", 0.6733, 0.6774, 0.0138], ["N", 0.8324, 0.0055, 0.0146], ["N", 0.6702, 0.1705, 0.0149], ["N", 0.8357, 0.5033, 0.012], ["N", 0.0003, 0.8361, 0.0112], ["N", 0.0057, 0.3362, 0.0137], ["Ga", 0.1694, 0.6676, 0.0552], ["Ga", 0.3327, 0.0006, 0.056], ["Ga", 0.1653, 0.1645, 0.0553], ["Ga", 0.333, 0.501, 0.0543], ["Ga", 0.4988, 0.832, 0.055], ["Ga", 0.4999, 0.334, 0.0558], ["Ga", 0.6679, 0.6684, 0.0552], ["Ga", 0.834, 0.0007, 0.0552], ["Ga", 0.668, 0.1672, 0.0559], ["Ga", 0.8329, 0.5007, 0.0553], ["Ga", 0.0002, 0.8349, 0.0539], ["Ga", 0.0008, 0.3324, 0.0555], ["N", 0.0, 0.5, 0.0686], ["N", 0.1667, 0.8333, 0.0686], ["N", 0.0, 0.0, 0.0686], ["N", 0.1667, 0.3333, 0.0686], ["N", 0.3333, 0.6667, 0.0686], ["N", 0.3333, 0.1667, 0.0686], ["N", 0.5, 0.5, 0.0686], ["N", 0.6667, 0.8333, 0.0686], ["N", 0.5, 0.0, 0.0686], ["N", 0.6667, 0.3333, 0.0686], ["N", 0.8333, 0.6667, 0.0686], ["N", 0.8333, 0.1667, 0.0686], ["Ga", 0.0, 0.5, 0.11], ["Ga", 0.1667, 0.8333, 0.11], ["Ga", 0.0, 0.0, 0.11], ["Ga", 0.1667, 0.3333, 0.11], ["Ga", 0.3333, 0.6667, 0.11], ["Ga", 0.3333, 0.1667, 0.11], ["Ga", 0.5, 0.5, 0.11], ["Ga", 0.6667, 0.8333, 0.11], ["Ga", 0.5, 0.0, 0.11], ["Ga", 0.6667, 0.3333, 0.11], ["Ga", 0.8333, 0.6667, 0.11], ["Ga", 0.8333, 0.1667, 0.11], ["N", 0.1667, 0.6667, 0.1236], ["N", 0.3333, 1.0, 0.1236], ["N", 0.1667, 0.1667, 0.1236], ["N", 0.3333, 0.5, 0.1236], ["N", 0.5, 0.8333, 0.1236], ["N", 0.5, 0.3333, 0.1236], ["N", 0.6667, 0.6667, 0.1236], ["N", 0.8333, 1.0, 0.1236], ["N", 0.6667, 0.1667, 0.1236], ["N", 0.8333, 0.5, 0.1236], ["N", 0.0, 0.8333, 0.1236], ["N", 1.0, 0.3333, 0.1236], ["Ga", 0.1667, 0.6667, 0.165], ["Ga", 0.3333, 1.0, 0.165], ["Ga", 0.1667, 0.1667, 0.165], ["Ga", 0.3333, 0.5, 0.165], ["Ga", 0.5, 0.8333, 0.165], ["Ga", 0.5, 0.3333, 0.165], ["Ga", 0.6667, 0.6667, 0.165], ["Ga", 0.8333, 1.0, 0.165], ["Ga", 0.6667, 0.1667, 0.165], ["Ga", 0.8333, 0.5, 0.165], ["Ga", 0.0, 0.8333, 0.165], ["Ga", 1.0, 0.3333, 0.165], ["N", 0.0, 0.5, 0.1786], ["N", 0.1667, 0.8333, 0.1786], ["N", 0.0, 0.0, 0.1786], ["N", 0.1667, 0.3333, 0.1786], ["N", 0.3333, 0.6667, 0.1786], ["N", 0.3333, 0.1667, 0.1786], ["N", 0.5, 0.5, 0.1786], ["N", 0.6667, 0.8333, 0.1786], ["N", 0.5, 0.0, 0.1786], ["N", 0.6667, 0.3333, 0.1786], ["N", 0.8333, 0.6667, 0.1786], ["N", 0.8333, 0.1667, 0.1786], ["Ga", 0.0, 0.5, 0.22], ["Ga", 0.1667, 0.8333, 0.22], ["Ga", 0.0, 0.0, 0.22], ["Ga", 0.1667, 0.3333, 0.22], ["Ga", 0.3333, 0.6667, 0.22], ["Ga", 0.3333, 0.1667, 0.22], ["Ga", 0.5, 0.5, 0.22], ["Ga", 0.6667, 0.8333, 0.22], ["Ga", 0.5, 0.0, 0.22], ["Ga", 0.6667, 0.3333, 0.22], ["Ga", 0.8333, 0.6667, 0.22], ["Ga", 0.8333, 0.1667, 0.22], ["N", 0.1667, 0.6667, 0.2335], ["N", 0.3333, 1.0, 0.2335], ["N", 0.1667, 0.1667, 0.2335], ["N", 0.3333, 0.5, 0.2335], ["N", 0.5, 0.8333, 0.2335], ["N", 0.5, 0.3333, 0.2335], ["N", 0.6667, 0.6667, 0.2335], ["N", 0.8333, 1.0, 0.2335], ["N", 0.6667, 0.1667, 0.2335], ["N", 0.8333, 0.5, 0.2335], ["N", 0.0, 0.8333, 0.2335], ["N", 1.0, 0.3333, 0.2335], ["H", 0.3333, 1.0, 0.2551], ["H", 0.1667, 0.1667, 0.2551], ["H", 0.3333, 0.5, 0.2551], ["H", 0.5, 0.8333, 0.2551], ["H", 0.6667, 0.6667, 0.2551], ["H", 0.6667, 0.1667, 0.2551], ["H", 0.8333, 0.5, 0.2551], ["H", 0.0, 0.8333, 0.2551], ["H", 1.0, 0.3333, 0.2551], ["O", 0.4912, 0.0293, 0.9618], ["Si", 0.8393, 0.0653, 0.7803], ["N", 0.6794, 0.2616, 0.723], ["O", 0.9579, 0.5775, 0.6888], ["O", 0.6132, 0.7015, 0.6762], ["O", 0.7396, 0.8594, 0.63], ["Si", 0.8526, 0.4415, 0.7995], ["Si", 0.1045, 0.7022, 0.7659], ["O", 0.5343, 0.0463, 0.7654], ["O", 0.3622, 0.3996, 0.9273], ["O", 0.0826, 0.3027, 0.8194], ["O", 0.0029, 0.1117, 0.7768], ["O", 0.0529, 0.8026, 0.6537], ["O", 0.8252, 0.3338, 0.677], ["Si", 0.0473, 0.3044, 0.8844], ["O", 0.0556, 0.456, 0.9471], ["Si", 0.424, 0.0014, 0.6532], ["Si", 0.0218, 0.5228, 0.9185], ["N", 0.8652, 0.1841, 0.9607], ["O", 0.4943, 0.8709, 0.9161], ["O", 0.5979, 0.5387, 0.8552], ["Si", 0.5045, 0.1896, 0.9497], ["Si", 0.5612, 0.2308, 0.698], ["O", 0.9982, 0.7527, 0.7521], ["N", 0.1285, 0.6969, 0.9118], ["O", 0.2597, 0.2639, 0.6263], ["N", 0.1988, 0.3445, 0.8712], ["O", 0.3483, 0.1025, 0.8673], ["O", 0.2075, 0.8057, 0.9649], ["O", 0.5016, 0.1956, 0.9155], ["O", 0.9494, 0.3901, 0.7257], ["N", 0.8917, 0.9471, 0.959], ["O", 0.9998, 0.5818, 0.7893], ["N", 0.9953, 0.0615, 0.6329], ["Si", 0.7246, 0.5987, 0.8308], ["O", 0.3604, 0.4421, 0.8239], ["Si", 0.2547, 0.421, 0.6832], ["O", 0.3503, 0.5449, 0.6623], ["O", 0.8458, 0.7753, 0.7078], ["O", 0.2103, 0.4894, 0.7076], ["Si", 0.2691, 0.2468, 0.9416], ["O", 0.4952, 0.7798, 0.7666], ["Si", 0.18, 0.8368, 0.9332], ["O", 0.5322, 0.6561, 0.9155], ["Si", 0.3451, 0.1028, 0.9013], ["O", 0.1726, 0.906, 0.8255], ["O", 0.6138, 0.3864, 0.6816], ["O", 0.6791, 0.327, 0.6323], ["Si", 0.7255, 0.222, 0.6541], ["O", 0.7087, 0.6802, 0.7541], ["O", 0.8223, 0.9107, 0.8685], ["N", 0.3857, 0.7151, 0.9562], ["O", 0.083, 0.9043, 0.9399], ["N", 0.5474, 0.4984, 0.6356], ["Si", 0.7341, 0.8214, 0.6963], ["O", 0.4737, 0.7027, 0.8453], ["O", 0.7546, 0.8997, 0.7792], ["Si", 0.4394, 0.8862, 0.7791], ["Si", 0.204, 0.0351, 0.8484], ["Si", 0.2149, 0.3158, 0.8379], ["O", 0.4709, 0.8997, 0.8134], ["O", 0.2982, 0.625, 0.8949], ["Si", 0.0581, 0.7816, 0.8464], ["N", 0.1546, 0.2726, 0.9625], ["N", 0.8784, 0.7111, 0.8473], ["Si", 0.1123, 0.2167, 0.7547], ["Si", 0.842, 0.424, 0.7084], ["O", 0.6311, 0.4867, 0.9205], ["Si", 0.6564, 0.4519, 0.65], ["Si", 0.1871, 0.949, 0.6626], ["Si", 0.5082, 0.6174, 0.6502], ["O", 0.8661, 0.4978, 0.9226], ["O", 0.8161, 0.1142, 0.811], ["Si", 0.6464, 0.7903, 0.7565], ["O", 0.7509, 0.4929, 0.8125], ["Si", 0.0271, 0.292, 0.9469], ["O", 0.813, 0.5906, 0.6445], ["Si", 0.9, 0.825, 0.8751], ["Si", 0.5163, 0.5227, 0.9326], ["Si", 0.8037, 0.0254, 0.9455], ["Si", 0.9706, 0.6286, 0.6569], ["Si", 0.5008, 0.5798, 0.8344], ["O", 0.4699, 0.9334, 0.629], ["N", 0.1759, 0.085, 0.6764], ["O", 0.7695, 0.0158, 0.912], ["N", 0.5638, 0.1281, 0.6701], ["Si", 0.4857, 0.856, 0.8454], ["N", 0.0779, 0.9132, 0.8714], ["O", 0.5487, 0.5581, 0.9654], ["O", 0.8129, 0.9706, 0.6796], ["N", 0.852, 0.7497, 0.9086], ["Si", 0.7769, 0.025, 0.8767], ["O", 0.0322, 0.5649, 0.634], ["Si", 0.2246, 0.7094, 0.8806], ["O", 0.3074, 0.9543, 0.9153], ["O", 0.8448, 0.6759, 0.9572], ["Si", 0.6832, 0.1888, 0.7544], ["O", 0.3016, 0.0329, 0.635], ["O", 0.2059, 0.1628, 0.832], ["O", 0.4044, 0.1615, 0.7097], ["O", 0.1315, 0.3699, 0.7568], ["O", 0.8924, 0.3726, 0.8256], ["O", 0.6504, 0.9234, 0.9629], ["O", 0.755, 0.3185, 0.7775], ["O", 0.2356, 0.1485, 0.9134], ["Si", 0.7929, 0.5895, 0.9246], ["O", 0.1053, 0.6693, 0.8559], ["O", 0.4837, 0.6913, 0.6224], ["Si", 0.2735, 0.1869, 0.7055], ["O", 0.1186, 0.2954, 0.6671], ["Si", 0.83, 0.007, 0.6457], ["N", 0.8992, 0.1885, 0.865], ["O", 0.6488, 0.3041, 0.9634], ["O", 0.1533, 0.6214, 0.7444], ["O", 0.2669, 0.8235, 0.7758], ["N", 0.1822, 0.1562, 0.7345], ["Si", 0.138, 0.1755, 0.6509], ["Si", 0.8408, 0.6834, 0.736], ["Si", 0.9186, 0.8362, 0.9401], ["O", 0.6278, 0.9715, 0.8612], ["O", 0.024, 0.234, 0.9157], ["O", 0.6594, 0.8435, 0.7239], ["O", 0.8007, 0.5254, 0.7287], ["O", 0.6317, 0.6486, 0.8113], ["N", 0.362, 0.1932, 0.9626], ["N", 0.79, 0.1361, 0.6358], ["Si", 0.4959, 0.89, 0.9498], ["O", 0.3006, 0.9104, 0.6764], ["O", 0.7946, 0.131, 0.7547], ["Si", 0.9234, 0.2456, 0.8303], ["Si", 0.4133, 0.6977, 0.9195], ["Si", 0.1103, 0.469, 0.7336], ["O", 0.3419, 0.3495, 0.6948], ["O", 0.3568, 0.8401, 0.8651], ["O", 0.0238, 0.4388, 0.8912]]}, "structure_after_r2scan": {"lattice_angstrom": [[9.567, 5.524, 0.0], [-9.567, 5.524, 0.0], [0.0, 0.0, 47.222]], "sites_fractional": [["Ga", 0.0079, 0.5089, 0.598], ["Ga", 0.1799, 0.8448, 0.5966], ["Ga", 0.9932, 0.0014, 0.5943], ["Ga", 0.1657, 0.3248, 0.5903], ["Ga", 0.3527, 0.6702, 0.5957], ["Ga", 0.3279, 0.1692, 0.5938], ["Ga", 0.5031, 0.4957, 0.5966], ["Ga", 0.6621, 0.8266, 0.5949], ["Ga", 0.4992, 0.9917, 0.5922], ["Ga", 0.665, 0.3269, 0.592], ["Ga", 0.8316, 0.665, 0.5913], ["Ga", 0.8277, 0.1589, 0.5964], ["N", 0.1794, 0.6739, 0.5838], ["N", 0.3378, 0.0066, 0.5802], ["N", 0.1608, 0.1599, 0.5776], ["N", 0.3332, 0.4926, 0.5812], ["N", 0.5048, 0.8327, 0.5779], ["N", 0.5003, 0.3303, 0.5803], ["N", 0.6666, 0.6622, 0.5801], ["N", 0.83, 0.9998, 0.5791], ["N", 0.6658, 0.1626, 0.5802], ["N", 0.8364, 0.4989, 0.5817], ["N", 0.0039, 0.8327, 0.5833], ["N", 0.9993, 0.3351, 0.5838], ["Ga", 0.1696, 0.6683, 0.5409], ["Ga", 0.3341, 0.0014, 0.5392], ["Ga", 0.1658, 0.1652, 0.5378], ["Ga", 0.3343, 0.4999, 0.5395], ["Ga", 0.5013, 0.8332, 0.5382], ["Ga", 0.4994, 0.3332, 0.5394], ["Ga", 0.6658, 0.6667, 0.5391], ["Ga", 0.8325, 0.0002, 0.5392], ["Ga", 0.6667, 0.1651, 0.5391], ["Ga", 0.8341, 0.4997, 0.5394], ["Ga", 0.0016, 0.8346, 0.5399], ["Ga", 0.9985, 0.333, 0.5403], ["N", 0.0, 0.5, 0.5256], ["N", 0.1667, 0.8333, 0.5256], ["N", 0.0, 0.0, 0.5256], ["N", 0.1667, 0.3333, 0.5256], ["N", 0.3333, 0.6667, 0.5256], ["N", 0.3333, 0.1667, 0.5256], ["N", 0.5, 0.5, 0.5256], ["N", 0.6667, 0.8333, 0.5256], ["N", 0.5, 0.0, 0.5256], ["N", 0.6667, 0.3333, 0.5256], ["N", 0.8333, 0.6667, 0.5256], ["N", 0.8333, 0.1667, 0.5256], ["Ga", 0.0, 0.5, 0.4842], ["Ga", 0.1667, 0.8333, 0.4842], ["Ga", 0.0, 0.0, 0.4842], ["Ga", 0.1667, 0.3333, 0.4842], ["Ga", 0.3333, 0.6667, 0.4842], ["Ga", 0.3333, 0.1667, 0.4842], ["Ga", 0.5, 0.5, 0.4842], ["Ga", 0.6667, 0.8333, 0.4842], ["Ga", 0.5, 0.0, 0.4842], ["Ga", 0.6667, 0.3333, 0.4842], ["Ga", 0.8333, 0.6667, 0.4842], ["Ga", 0.8333, 0.1667, 0.4842], ["N", 0.1667, 0.6667, 0.4706], ["N", 0.3333, 1.0, 0.4706], ["N", 0.1667, 0.1667, 0.4706], ["N", 0.3333, 0.5, 0.4706], ["N", 0.5, 0.8333, 0.4706], ["N", 0.5, 0.3333, 0.4706], ["N", 0.6667, 0.6667, 0.4706], ["N", 0.8333, 1.0, 0.4706], ["N", 0.6667, 0.1667, 0.4706], ["N", 0.8333, 0.5, 0.4706], ["N", 0.0, 0.8333, 0.4706], ["N", 1.0, 0.3333, 0.4706], ["Ga", 0.1667, 0.6667, 0.4292], ["Ga", 0.3333, 1.0, 0.4292], ["Ga", 0.1667, 0.1667, 0.4292], ["Ga", 0.3333, 0.5, 0.4292], ["Ga", 0.5, 0.8333, 0.4292], ["Ga", 0.5, 0.3333, 0.4292], ["Ga", 0.6667, 0.6667, 0.4292], ["Ga", 0.8333, 1.0, 0.4292], ["Ga", 0.6667, 0.1667, 0.4292], ["Ga", 0.8333, 0.5, 0.4292], ["Ga", 0.0, 0.8333, 0.4292], ["Ga", 1.0, 0.3333, 0.4292], ["N", 0.0, 0.5, 0.4156], ["N", 0.1667, 0.8333, 0.4156], ["N", 0.0, 0.0, 0.4156], ["N", 0.1667, 0.3333, 0.4156], ["N", 0.3333, 0.6667, 0.4156], ["N", 0.3333, 0.1667, 0.4156], ["N", 0.5, 0.5, 0.4156], ["N", 0.6667, 0.8333, 0.4156], ["N", 0.5, 0.0, 0.4156], ["N", 0.6667, 0.3333, 0.4156], ["N", 0.8333, 0.6667, 0.4156], ["N", 0.8333, 0.1667, 0.4156], ["Ga", 0.0, 0.5, 0.3742], ["Ga", 0.1667, 0.8333, 0.3742], ["Ga", 0.0, 0.0, 0.3742], ["Ga", 0.1667, 0.3333, 0.3742], ["Ga", 0.3333, 0.6667, 0.3742], ["Ga", 0.3333, 0.1667, 0.3742], ["Ga", 0.5, 0.5, 0.3742], ["Ga", 0.6667, 0.8333, 0.3742], ["Ga", 0.5, 0.0, 0.3742], ["Ga", 0.6667, 0.3333, 0.3742], ["Ga", 0.8333, 0.6667, 0.3742], ["Ga", 0.8333, 0.1667, 0.3742], ["N", 0.1667, 0.6667, 0.3606], ["N", 0.3333, 1.0, 0.3606], ["N", 0.1667, 0.1667, 0.3606], ["N", 0.3333, 0.5, 0.3606], ["N", 0.5, 0.8333, 0.3606], ["N", 0.5, 0.3333, 0.3606], ["N", 0.6667, 0.6667, 0.3606], ["N", 0.8333, 1.0, 0.3606], ["N", 0.6667, 0.1667, 0.3606], ["N", 0.8333, 0.5, 0.3606], ["N", 0.0, 0.8333, 0.3606], ["N", 1.0, 0.3333, 0.3606], ["H", 0.3333, 1.0, 0.339], ["H", 0.1667, 0.1667, 0.339], ["H", 0.3333, 0.5, 0.339], ["H", 0.5, 0.8333, 0.339], ["H", 0.6667, 0.6667, 0.339], ["H", 0.6667, 0.1667, 0.339], ["H", 0.8333, 0.5, 0.339], ["H", 0.0, 0.8333, 0.339], ["H", 1.0, 0.3333, 0.339], ["Ga", 0.0044, 0.5013, 0.003], ["Ga", 0.1696, 0.8357, 0.0002], ["Ga", 0.9878, 0.0008, 0.9964], ["Ga", 0.1704, 0.3271, 0.0004], ["Ga", 0.3343, 0.6663, 0.9949], ["Ga", 0.331, 0.1701, 0.0012], ["Ga", 0.5027, 0.5051, 0.0011], ["Ga", 0.666, 0.842, 0.0004], ["Ga", 0.4988, 0.0073, 0.0037], ["Ga", 0.6625, 0.3326, 0.0006], ["Ga", 0.831, 0.6688, 0.9987], ["Ga", 0.8334, 0.1718, 0.0001], ["N", 0.1698, 0.6662, 0.0132], ["N", 0.3317, 0.0032, 0.0149], ["N", 0.1592, 0.1569, 0.0145], ["N", 0.3324, 0.5021, 0.0126], ["N", 0.495, 0.8345, 0.0132], ["N", 0.5014, 0.3392, 0.0151], ["N", 0.6718, 0.6768, 0.0136], ["N", 0.8307, 0.0048, 0.0146], ["N", 0.6682, 0.1702, 0.0148], ["N", 0.8346, 0.5023, 0.0116], ["N", 0.999, 0.8357, 0.0111], ["N", 0.0039, 0.3362, 0.0137], ["Ga", 0.1688, 0.667, 0.0547], ["Ga", 0.3326, 0.0007, 0.0556], ["Ga", 0.165, 0.1644, 0.0551], ["Ga", 0.3329, 0.5009, 0.0541], ["Ga", 0.4987, 0.8323, 0.0547], ["Ga", 0.4998, 0.3341, 0.0555], ["Ga", 0.6677, 0.6685, 0.0549], ["Ga", 0.8337, 0.0005, 0.055], ["Ga", 0.6676, 0.1672, 0.0556], ["Ga", 0.833, 0.5006, 0.0547], ["Ga", 0.9999, 0.8349, 0.0536], ["Ga", 0.0007, 0.3329, 0.0552], ["N", 0.0, 0.5, 0.0686], ["N", 0.1667, 0.8333, 0.0686], ["N", 0.0, 0.0, 0.0686], ["N", 0.1667, 0.3333, 0.0686], ["N", 0.3333, 0.6667, 0.0686], ["N", 0.3333, 0.1667, 0.0686], ["N", 0.5, 0.5, 0.0686], ["N", 0.6667, 0.8333, 0.0686], ["N", 0.5, 0.0, 0.0686], ["N", 0.6667, 0.3333, 0.0686], ["N", 0.8333, 0.6667, 0.0686], ["N", 0.8333, 0.1667, 0.0686], ["Ga", 0.0, 0.5, 0.11], ["Ga", 0.1667, 0.8333, 0.11], ["Ga", 0.0, 0.0, 0.11], ["Ga", 0.1667, 0.3333, 0.11], ["Ga", 0.3333, 0.6667, 0.11], ["Ga", 0.3333, 0.1667, 0.11], ["Ga", 0.5, 0.5, 0.11], ["Ga", 0.6667, 0.8333, 0.11], ["Ga", 0.5, 0.0, 0.11], ["Ga", 0.6667, 0.3333, 0.11], ["Ga", 0.8333, 0.6667, 0.11], ["Ga", 0.8333, 0.1667, 0.11], ["N", 0.1667, 0.6667, 0.1236], ["N", 0.3333, 1.0, 0.1236], ["N", 0.1667, 0.1667, 0.1236], ["N", 0.3333, 0.5, 0.1236], ["N", 0.5, 0.8333, 0.1236], ["N", 0.5, 0.3333, 0.1236], ["N", 0.6667, 0.6667, 0.1236], ["N", 0.8333, 1.0, 0.1236], ["N", 0.6667, 0.1667, 0.1236], ["N", 0.8333, 0.5, 0.1236], ["N", 0.0, 0.8333, 0.1236], ["N", 1.0, 0.3333, 0.1236], ["Ga", 0.1667, 0.6667, 0.165], ["Ga", 0.3333, 1.0, 0.165], ["Ga", 0.1667, 0.1667, 0.165], ["Ga", 0.3333, 0.5, 0.165], ["Ga", 0.5, 0.8333, 0.165], ["Ga", 0.5, 0.3333, 0.165], ["Ga", 0.6667, 0.6667, 0.165], ["Ga", 0.8333, 1.0, 0.165], ["Ga", 0.6667, 0.1667, 0.165], ["Ga", 0.8333, 0.5, 0.165], ["Ga", 0.0, 0.8333, 0.165], ["Ga", 1.0, 0.3333, 0.165], ["N", 0.0, 0.5, 0.1786], ["N", 0.1667, 0.8333, 0.1786], ["N", 0.0, 0.0, 0.1786], ["N", 0.1667, 0.3333, 0.1786], ["N", 0.3333, 0.6667, 0.1786], ["N", 0.3333, 0.1667, 0.1786], ["N", 0.5, 0.5, 0.1786], ["N", 0.6667, 0.8333, 0.1786], ["N", 0.5, 0.0, 0.1786], ["N", 0.6667, 0.3333, 0.1786], ["N", 0.8333, 0.6667, 0.1786], ["N", 0.8333, 0.1667, 0.1786], ["Ga", 0.0, 0.5, 0.22], ["Ga", 0.1667, 0.8333, 0.22], ["Ga", 0.0, 0.0, 0.22], ["Ga", 0.1667, 0.3333, 0.22], ["Ga", 0.3333, 0.6667, 0.22], ["Ga", 0.3333, 0.1667, 0.22], ["Ga", 0.5, 0.5, 0.22], ["Ga", 0.6667, 0.8333, 0.22], ["Ga", 0.5, 0.0, 0.22], ["Ga", 0.6667, 0.3333, 0.22], ["Ga", 0.8333, 0.6667, 0.22], ["Ga", 0.8333, 0.1667, 0.22], ["N", 0.1667, 0.6667, 0.2335], ["N", 0.3333, 1.0, 0.2335], ["N", 0.1667, 0.1667, 0.2335], ["N", 0.3333, 0.5, 0.2335], ["N", 0.5, 0.8333, 0.2335], ["N", 0.5, 0.3333, 0.2335], ["N", 0.6667, 0.6667, 0.2335], ["N", 0.8333, 1.0, 0.2335], ["N", 0.6667, 0.1667, 0.2335], ["N", 0.8333, 0.5, 0.2335], ["N", 0.0, 0.8333, 0.2335], ["N", 1.0, 0.3333, 0.2335], ["H", 0.3333, 1.0, 0.2551], ["H", 0.1667, 0.1667, 0.2551], ["H", 0.3333, 0.5, 0.2551], ["H", 0.5, 0.8333, 0.2551], ["H", 0.6667, 0.6667, 0.2551], ["H", 0.6667, 0.1667, 0.2551], ["H", 0.8333, 0.5, 0.2551], ["H", 0.0, 0.8333, 0.2551], ["H", 1.0, 0.3333, 0.2551], ["O", 0.486, 0.0282, 0.9614], ["Si", 0.8263, 0.0516, 0.7816], ["N", 0.6587, 0.2357, 0.7232], ["O", 0.9511, 0.542, 0.6918], ["O", 0.6191, 0.6964, 0.6758], ["O", 0.7417, 0.8523, 0.6293], ["Si", 0.833, 0.4247, 0.7989], ["Si", 0.0918, 0.6744, 0.765], ["O", 0.5129, 0.025, 0.7655], ["O", 0.3546, 0.399, 0.9273], ["O", 0.067, 0.302, 0.82], ["O", 0.9915, 0.1069, 0.7782], ["O", 0.0186, 0.7676, 0.6613], ["O", 0.7979, 0.3079, 0.6777], ["Si", 0.0379, 0.3, 0.8844], ["O", 0.0456, 0.4541, 0.9484], ["Si", 0.4008, 0.962, 0.6542], ["Si", 0.0131, 0.5201, 0.919], ["N", 0.8577, 0.1818, 0.9607], ["O", 0.485, 0.8685, 0.9158], ["O", 0.5854, 0.526, 0.8545], ["Si", 0.497, 0.1876, 0.9489], ["Si", 0.5372, 0.2022, 0.6987], ["O", 0.9856, 0.7253, 0.7514], ["N", 0.1196, 0.6938, 0.9121], ["O", 0.2849, 0.2192, 0.6278], ["N", 0.1885, 0.3416, 0.8713], ["O", 0.3359, 0.1018, 0.8665], ["O", 0.2062, 0.8093, 0.9644], ["O", 0.4922, 0.1932, 0.9148], ["O", 0.9256, 0.3608, 0.729], ["N", 0.8835, 0.9437, 0.9591], ["O", 0.9854, 0.5526, 0.7877], ["N", 0.9973, 0.0556, 0.6318], ["Si", 0.7129, 0.5919, 0.8302], ["O", 0.3466, 0.4383, 0.8235], ["Si", 0.2454, 0.4006, 0.6827], ["O", 0.3577, 0.5356, 0.6661], ["O", 0.8414, 0.7598, 0.7084], ["O", 0.1659, 0.4549, 0.7022], ["Si", 0.262, 0.2458, 0.9414], ["O", 0.4884, 0.7655, 0.7661], ["Si", 0.1729, 0.8359, 0.9328], ["O", 0.5247, 0.6545, 0.915], ["Si", 0.3352, 0.1015, 0.9004], ["O", 0.1614, 0.9025, 0.8254], ["O", 0.5767, 0.3506, 0.6815], ["O", 0.6579, 0.3024, 0.6322], ["Si", 0.7034, 0.1972, 0.6544], ["O", 0.6986, 0.6644, 0.7541], ["O", 0.8052, 0.9028, 0.8684], ["N", 0.3802, 0.7131, 0.956], ["O", 0.0746, 0.9014, 0.9401], ["N", 0.5429, 0.4886, 0.6352], ["Si", 0.7363, 0.8126, 0.6969], ["O", 0.4662, 0.6951, 0.8472], ["O", 0.7493, 0.8862, 0.7795], ["Si", 0.4254, 0.865, 0.7791], ["Si", 0.1906, 0.0332, 0.8477], ["Si", 0.2008, 0.3132, 0.8379], ["O", 0.4597, 0.8824, 0.8132], ["O", 0.2881, 0.6213, 0.8951], ["Si", 0.0465, 0.7793, 0.8465], ["N", 0.1477, 0.2709, 0.9625], ["N", 0.8659, 0.7064, 0.847], ["Si", 0.0981, 0.1906, 0.7538], ["Si", 0.8219, 0.3952, 0.7103], ["O", 0.6226, 0.4834, 0.9203], ["Si", 0.6352, 0.4251, 0.6514], ["Si", 0.1619, 0.9078, 0.6657], ["Si", 0.5083, 0.6082, 0.6512], ["O", 0.8573, 0.4949, 0.9232], ["O", 0.8031, 0.0992, 0.8123], ["Si", 0.6405, 0.7776, 0.7567], ["O", 0.743, 0.4929, 0.8105], ["Si", 0.0194, 0.29, 0.9471], ["O", 0.7936, 0.555, 0.65], ["Si", 0.8869, 0.821, 0.8746], ["Si", 0.5092, 0.5216, 0.9322], ["Si", 0.7968, 0.0235, 0.9453], ["Si", 0.9508, 0.5968, 0.6609], ["Si", 0.4889, 0.5716, 0.8346], ["O", 0.4543, 0.9108, 0.6282], ["N", 0.1711, 0.0592, 0.6759], ["O", 0.7599, 0.0113, 0.9122], ["N", 0.5382, 0.0998, 0.6695], ["Si", 0.4753, 0.8467, 0.8457], ["N", 0.0644, 0.9118, 0.8709], ["O", 0.5436, 0.5581, 0.965], ["O", 0.8179, 0.9608, 0.6794], ["N", 0.8427, 0.7464, 0.9086], ["Si", 0.7643, 0.0201, 0.8768], ["O", 0.0216, 0.555, 0.6353], ["Si", 0.2134, 0.7047, 0.8806], ["O", 0.2972, 0.9523, 0.9142], ["O", 0.8381, 0.6736, 0.9572], ["Si", 0.6618, 0.1673, 0.7554], ["O", 0.2435, 0.9435, 0.6336], ["O", 0.1899, 0.1591, 0.8312], ["O", 0.3839, 0.1336, 0.7119], ["O", 0.1324, 0.3495, 0.7526], ["O", 0.8647, 0.3553, 0.826], ["O", 0.6436, 0.9216, 0.9629], ["O", 0.7297, 0.2995, 0.7778], ["O", 0.2274, 0.1475, 0.9134], ["Si", 0.7843, 0.5869, 0.9245], ["O", 0.0926, 0.6662, 0.8563], ["O", 0.4784, 0.6793, 0.6234], ["Si", 0.2508, 0.155, 0.7069], ["O", 0.1363, 0.2857, 0.6604], ["Si", 0.8326, 0.9988, 0.6458], ["N", 0.887, 0.1833, 0.8658], ["O", 0.6412, 0.3014, 0.9628], ["O", 0.143, 0.5971, 0.743], ["O", 0.2521, 0.795, 0.7758], ["N", 0.1461, 0.1063, 0.7343], ["Si", 0.1496, 0.1534, 0.649], ["Si", 0.8277, 0.6619, 0.7361], ["Si", 0.9105, 0.8333, 0.9398], ["O", 0.6151, 0.9675, 0.8614], ["O", 0.0156, 0.231, 0.9161], ["O", 0.6596, 0.8352, 0.724], ["O", 0.7773, 0.502, 0.7276], ["O", 0.6186, 0.6426, 0.8113], ["N", 0.3555, 0.1918, 0.9622], ["N", 0.7794, 0.1205, 0.6359], ["Si", 0.489, 0.8875, 0.9495], ["O", 0.2846, 0.8791, 0.6789], ["O", 0.7744, 0.1116, 0.7563], ["Si", 0.9068, 0.2364, 0.8308], ["Si", 0.405, 0.6953, 0.9192], ["Si", 0.0914, 0.4428, 0.7318], ["O", 0.3144, 0.3211, 0.6989], ["O", 0.3454, 0.8335, 0.8648], ["O", 0.0141, 0.4345, 0.8921]]}, "definitions": "The barrier for holes is the channel's valence edge less the insulator's, and that for electrons is the insulator's conduction edge less the channel's. By our own rule, the glass's valence edge passes over one filled level for every 20 anions, which in oxides usually puts it 0.2 to 0.7 eV under the highest, and with nitrogen can put it further. Its conduction edge passes over up to as many empty levels that are spread over fewer than ten atoms.", "notes_on_the_results": {"why_null": "Most of this design's stacks have no gap, so charge can cross their interfaces and pin the line-up. The mean barriers are left null, as are those of each stack with no gap."}, "run_times": ["r²SCAN and HSE06 on the channel's crystal (4 atoms): 11 s on 16 vCPUs (Intel Xeon).", "melt, quench and vibrations of the glass with PET-MAD, 6 runs (121 atoms): 1,526 to 1,768 s each on 4 vCPUs (Intel Xeon).", "r²SCAN relaxation of the glass in the DFT code, 6 runs (121 atoms): 119 to 493 s each on 16 vCPUs (AMD EPYC, Intel Xeon).", "levels of the glass in the DFT code, once with HSE06 and twice with dielectric-dependent PBE0, 6 runs (121 atoms): 172 to 542 s each on 16 vCPUs (AMD EPYC, Intel Xeon).", "melt and quench of the insulator on the channel with PET-MAD, 10 runs (303 atoms): 851 to 1,720 s each on 16 vCPUs (AMD EPYC, Intel Xeon).", "r²SCAN relaxation of the stack in the DFT code, 10 runs (393 atoms): 358 to 1,155 s each on 16 vCPUs (AMD EPYC, Intel Xeon)."]}